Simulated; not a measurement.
{"formula": "CsTl3Cl4", "space_group": "Cmmm", "property": "electric field gradients and quadrupole couplings", "method": {"name": "r²SCAN+rVV10", "program": "dft", "known_error": "In our tests on 74 crystals, 83 quadrupole couplings of various elements lay typically 10% from the measured ones, and within 25% four times in five, though small ones can be far off."}, "notes": ["The gradients are for atoms at rest. Vzz is the tensor's principal value of largest size. A coupling is the size of eQVzz/h, for the isotope's tabulated quadrupole moment Q (Stone, IAEA, INDC(NDS)-0833, 2021). A site's number counts its element's sites in the structure's order.", "Spin–orbit coupling is left out, which can move the gradients at and beside Tl. In our tests it moved some heavy elements' by next to nothing, and Bi's in Bi₂Se₃ by over half.", "We haven't compared a gradient at Tl1 and Tl2 with measurement, so the known error doesn't cover it.", "The remaining notes are on the crystal's structure and ground state.", "Without spin–orbit coupling, the gap in r²SCAN+rVV10 of a halide of Tl or Pb is typically about 10% too narrow.", "With spin–orbit coupling a gap in r²SCAN+rVV10 is usually too narrow, so it needn't be nearer the real one than the gap without."], "caution": "Some of these results are doubtful; see the notes after them.", "structure": {"cell": {"a": 9.188, "b": 13.001, "c": 4.603}, "sites": [["Cs", "2a", 0, 0, 0], ["Tl", "2b", 0.5, 0, 0], ["Tl", "4f", 0.25, 0.25, 0.5], ["Cl", "4h", 0.2645, 0, 0.5], ["Cl", "4i", 0, 0.2567, 0]], "relaxed_in": "r²SCAN+rVV10", "starting_structure": "a calculated one from the Alexandria database"}, "values": {"sites": {"Cs": {"Vzz_1e21_V_per_m2": 2.19, "asymmetry": 0.75, "isotope": "133Cs", "quadrupole_coupling_size_MHz": 0.181, "highest_NQR_line_MHz": 0.037}, "Tl1": {"Vzz_1e21_V_per_m2": -1.73, "asymmetry": 0.38}, "Tl2": {"Vzz_1e21_V_per_m2": -1.76, "asymmetry": 0.85}, "Cl1": {"Vzz_1e21_V_per_m2": 2.32, "asymmetry": 0.1, "Vzz_axis": "along b (towards a neighbouring Tl)", "isotope": "35Cl", "quadrupole_coupling_size_MHz": 4.59, "highest_NQR_line_MHz": 2.3}, "Cl2": {"Vzz_1e21_V_per_m2": -2.29, "asymmetry": 0.01, "Vzz_axis": "along b (along its bonds to Cs and Tl)", "isotope": "35Cl", "quadrupole_coupling_size_MHz": 4.52, "highest_NQR_line_MHz": 2.26}}}, "ground_state": {"method": "r²SCAN+rVV10", "program": "dft", "energy_above_hull_meV_per_atom": 51, "magnetic_order": "none"}, "notes_on_the_results": {"notes": ["By Löwdin's projections, Cl1's p orbital along the axis of Vzz holds 1.80 electrons, and the two across it 1.82 each on average; Cl2's p orbital along the axis of Vzz holds 1.83 electrons, and the two across it 1.81 each on average. These counts move charge from anions to cations, so they compare only between sites with like neighbours, and to about 0.03 electron. In our tests an imbalance of under 0.2 electron followed the gradient poorly.", "Where the asymmetry is near 1, Vzz's sign and axis say little."]}, "run_times": {"this_property": ["r²SCAN+rVV10 single point with electric field gradients (8 atoms, 128 k-points): 19 s on 4 vCPUs (Intel Xeon).", "r²SCAN+rVV10 single point (8 atoms, 128 k-points): 22 s on 4 vCPUs (Intel Xeon).", "Together these used 2.7 vCPU-minutes."]}}